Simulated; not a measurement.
{"formula": "CdGaPS", "space_group": "R3m", "property": "surface energy and band edges", "of": {"face": "(0 1 -1 2)", "terminations": ["CdGa, with S at 0.74 Å beneath it as cut", "P, with S at 0.10 Å beneath it as cut"]}, "method": {"name": "r²SCAN on a slab", "program": "dft"}, "notes": ["The cut breaks 3.6 Cd–S (2.54 Å) and 3.6 Ga–P (2.39 Å) bonds per nm², for the two new faces together.", "The slab's two sides differ, so its energy and stress are their means, and any pair of numbers is in the order of the terminations.", "The slab is bare and stoichiometric. A learned potential (PET-OMat) chose its cut.", "The remaining notes are on the crystal's structure and ground state.", "The gap in r²SCAN is typically 20 to 30% too narrow, by our tests."], "caution": "Some of these results are doubtful; see the notes after them.", "structure": {"cell": {"a": 3.949, "c": 19.997}, "sites": [["Cd", "3a", 0, 0, 0], ["Ga", "3a", 0, 0, 0.4949], ["P", "3a", 0, 0, 0.1261], ["S", "3a", 0, 0, 0.6112]], "relaxed_in": "r²SCAN", "starting_structure": "a calculated one, made by putting other elements into a structure from the Materials Project or the Crystallography Open Database and relaxing it with the learned potential PET-OMat", "slab": {"atoms": 56, "thickness_A": 22.7, "surface_cell": {"a": 7.04, "b": 7.9, "gamma": 90.0}}}, "values": {"mean_surface_energy_J_per_m2": null, "ionisation_energy_eV": null, "electron_affinity_eV": null}, "ground_state": {"method": "r²SCAN", "program": "dft", "energy_above_hull_meV_per_atom": 39, "magnetic_order": "none"}, "notes_on_the_results": {"notes": ["As cut, the slab has an electric field inside, from a polar cut or from charge that passes between its sides, and it wasn't relaxed. Another termination of this face needn't have one. Such a field tilts a slab's levels, and makes its energy depend on its thickness. So its figures are unreliable, and none is given as a value."], "on_the_method": {"known_error": "None applies, since it gives no value."}}, "run_times": {"this_property": ["The learned potential PET-OMat, first guess at the structure, which DFT may not use (4 atoms): 11 s on 4 vCPUs (AMD EPYC).", "The learned potential PET-OMat, screening and relaxations of candidate slabs, 5 runs (at most 128 atoms): from 38 s (1 face) to 2.4 min (12 faces) on 16 vCPUs, summing to 5.5 min.", "r²SCAN relaxation in a fixed cell (28 atoms, 9 k-points, cell with vacuum, 4 steps): 45 s on 4 vCPUs (Intel Xeon 6975P-C).", "r²SCAN relaxation in a fixed cell (40 atoms, 9 k-points, cell with vacuum, 4 steps): 33 s on 16 vCPUs (AMD EPYC).", "r²SCAN single point, 12 runs: from 10 s (28 atoms, 9 k-points, cell with vacuum) to 2.6 min (32 atoms, 98 k-points, cell with vacuum) on 16 vCPUs (AMD EPYC), summing to 12 min.", "r²SCAN single point, 8 runs: from 7 s (4 atoms, 144 k-points) to 2.0 min (4 atoms, 2,450 k-points) on 4 vCPUs, summing to 4.8 min.", "r²SCAN single point with band energies (40 atoms, 9 k-points, bands at 20 k-points, cell with vacuum): 54 s on 16 vCPUs (AMD EPYC).", "r²SCAN single point with band energies (4 atoms, 108 k-points, bands at 1 k-point): 5 s on 4 vCPUs (AMD EPYC).", "HSE06 single point (4 atoms, 108 k-points): 7 s on 16 vCPUs (AMD EPYC).", "HSE06 single point (28 atoms, 4 k-points, cell with vacuum): 4.8 min on 16 vCPUs (AMD EPYC).", "Together these used 6.7 vCPU-hours.", "These runs were for 6 cuts of its faces together."]}}